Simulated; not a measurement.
{"material": "amorphous Ta₆₂La₃₈ oxide", "nominal_atomic_percent": {"La": 12.18, "O": 67.95, "Ta": 19.87}, "how_its_cells_were_made": "The learned potential PET-MAD-S 1.6 cooled 6 melts of about 100 atoms (starting temperature 4200 to 4500 K) at 93 to 98 K/ps, with its pressure corrected to DFT's, to 45% of their starting temperature, and then to 300 K in a few ps. VASP, in r²SCAN+rVV10 without spin, then relaxed each glass's atoms and volume at 0 K. Springs kept the hot anions from pairing. So fast a quench leaves more disorder than a real glass has, and the composition may really crystallise or unmix.", "cell": "Number 2 of 6. One cell's values scatter about the glass's.", "atoms_in_the_cell": {"La": 12, "O": 68, "Ta": 20}, "structure": {"method": "A learned potential's quench, last relaxed in r²SCAN+rVV10 by our DFT code.", "cubic_cell_side_angstrom": 11.255, "positions_angstrom": {"La": [[3.38, 6.0, 11.2], [3.31, 9.67, 9.13], [8.67, 0.99, 10.09], [6.16, 3.15, 0.59], [6.11, 8.63, 0.74], [10.94, 3.65, 0.78], [4.78, 9.55, 5.42], [2.57, 2.93, 9.02], [1.95, 6.25, 6.79], [8.55, 11.15, 5.83], [7.62, 3.44, 6.88], [9.83, 9.27, 2.06]], "O": [[6.05, 3.23, 5.04], [7.85, 7.87, 2.24], [4.91, 2.53, 7.45], [5.27, 10.55, 7.79], [6.38, 1.57, 10.09], [11.01, 11.11, 6.34], [2.76, 9.91, 3.98], [1.32, 2.3, 10.95], [2.83, 5.51, 2.41], [1.44, 1.69, 7.2], [8.61, 2.44, 0.67], [6.99, 1.82, 2.62], [8.79, 7.17, 8.32], [8.52, 4.8, 3.49], [3.44, 5.37, 8.84], [11.18, 7.45, 1.43], [10.49, 1.82, 8.91], [9.65, 0.17, 1.06], [0.33, 6.89, 8.71], [8.67, 4.46, 8.7], [7.44, 1.25, 7.64], [2.37, 8.02, 1.95], [3.77, 3.33, 0.04], [2.73, 3.88, 6.68], [7.13, 9.25, 5.37], [8.77, 11.06, 3.48], [11.1, 4.96, 2.83], [10.27, 2.49, 2.85], [0.55, 3.65, 5.0], [3.59, 7.67, 7.49], [3.87, 0.94, 9.4], [6.06, 6.64, 3.9], [10.33, 8.64, 10.64], [5.64, 0.4, 4.7], [5.28, 3.97, 2.73], [3.65, 2.48, 4.74], [0.49, 4.37, 8.19], [1.16, 8.66, 6.23], [10.86, 6.46, 6.41], [5.61, 5.06, 7.05], [2.26, 0.08, 1.51], [1.7, 2.91, 2.24], [6.02, 7.6, 7.19], [5.14, 6.44, 1.39], [7.76, 9.54, 8.01], [4.4, 1.57, 2.1], [1.18, 6.85, 4.33], [3.91, 5.44, 4.91], [1.99, 7.84, 10.41], [6.22, 5.38, 9.57], [4.92, 9.37, 2.72], [8.06, 6.53, 5.58], [7.79, 10.04, 10.72], [1.11, 5.57, 0.36], [2.84, 10.6, 6.5], [8.9, 2.32, 4.97], [4.03, 9.66, 0.24], [9.91, 10.48, 8.86], [4.89, 7.62, 9.91], [1.39, 10.9, 9.22], [9.54, 8.89, 6.18], [9.62, 4.43, 6.22], [1.3, 0.94, 4.5], [10.08, 5.69, 10.26], [9.77, 7.36, 3.77], [7.8, 4.9, 0.5], [0.04, 9.51, 4.04], [7.79, 7.53, 10.6]], "Ta": [[7.76, 8.05, 6.71], [4.65, 5.64, 3.05], [3.21, 9.68, 1.97], [4.53, 3.97, 5.99], [4.94, 6.54, 8.39], [2.64, 1.96, 1.08], [1.47, 10.4, 5.27], [9.95, 3.79, 4.42], [7.98, 6.59, 3.66], [10.32, 5.45, 8.05], [0.29, 7.15, 10.63], [0.09, 0.36, 8.18], [5.37, 1.89, 3.69], [10.89, 7.99, 5.24], [1.82, 2.4, 5.5], [8.76, 8.96, 9.53], [8.0, 5.7, 10.16], [1.08, 6.37, 2.54], [8.88, 1.32, 2.33], [5.5, 1.02, 8.44]]}}, "density": {"method": "The volume that VASP's r²SCAN+rVV10 gave after the learned potential's quench.", "known_error": "It was 4% from the measured density (root mean square) in 45 oxide glasses and dense films.", "g_per_cm3": 7.42}, "thermal_conductivity": {"method": "Calculated by the harmonic theory of Allen and Feldman, in r²SCAN+rVV10 without spin, by our plane-wave PAW DFT code. That relaxed the cell's atoms again at its volume, to 0.003 eV/Å, and found its force constants by perturbation theory, at 500 eV and Γ. They were interpolated to 4×4×4 wavevectors, with the long-ranged forces of the Born charges. A mode's diffusivity sums its couplings to the others by the heat flux, and we gave that sum's delta function a Gaussian's standard deviation of 1 meV, which is four spacings of the lower half of the modes. The modes have Bose–Einstein statistics, and the structure is frozen at every temperature. Anharmonicity, the long free paths of sound waves, any electrons' heat and a film's interfaces are left out.", "known_error": "It usually reads low, and it failed its check on films. For about 55 bulk oxide glasses at room temperature, it gave a median 0.8 of the measured value, and 0.65 to 1.1 for eight in ten. About a quarter of those were measured as diffusivities, which we multiplied by our own heat capacities. For 19 oxide and nitride films the median was 0.8 too, but that range was 0.5 to 1.6, and it predicted the changes between one laboratory's films no better than assuming none. In–Zn and In–Ga–Zn oxides read 0.45 to 0.75, and no oxide of Hf or Zr could be checked. Other temperatures are nearly unchecked, and the cold values can be much lower still, as Si₃N₄'s was at 100 K.", "at_300_k_w_per_m_k": 0.662, "along_x_y_and_z_at_300_k_w_per_m_k": [0.716, 0.605, 0.664], "by_temperature_w_per_m_k": {"100 K": 0.361, "150 K": 0.476, "200 K": 0.559, "250 K": 0.619, "300 K": 0.662, "400 K": 0.716, "500 K": 0.747, "600 K": 0.766}}, "dielectric_response": {"method": "Perturbation theory in r²SCAN+rVV10 by our DFT code, on a shifted 2×2×2 mesh, with the ions' part from the harmonic modes at Γ. One soft mode can dominate that part in a cell.", "known_error": "These weren't themselves checked against measurements. In 356 oxide cells both constants were a median 2% above those of a method in VASP, whose static constant erred by about 25% against measured oxides. That one was 1.6 to 1.8 times too high for five of nine films with much La or Zr, and only 0.4 to 0.6 of the four highest measured constants, those of Nb₂O₅, SrTa₂O₆, LaLuO₃ and a bismuth borate.", "electronic_dielectric_constant": 4.24, "static_dielectric_constant": 20.5, "mean_born_charges_e": {"La": 4.33, "O": -2.47, "Ta": 5.79}}, "run_times": ["r²SCAN+rVV10 relaxation, perturbation theory with a field and Allen–Feldman sums in our DFT code (100 atoms): 627 s on 16 vCPUs (AMD EPYC)."]}